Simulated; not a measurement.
{"formula": "HgPo", "space_group": "Fm-3m", "property": "relaxed structure and formation energy", "method": {"name": "r²SCAN+rVV10", "program": "our DFT code", "known_error": "On compounds with a large volume per atom in our tests, it missed measured formation enthalpies by 0.06 eV per atom and volumes by 1.7% on average."}, "notes": ["A learned potential took the relaxation's first steps, and DFT finished it. No distortion of lower symmetry was looked for, except any that an order of spins or orbitals brings, so the crystal may be unstable against one.", "The values with spin–orbit coupling rest on a further run, with no atom moved. All the others leave it out. In our tests on six compounds, our DFT code and VASP differed by 0.01 eV per atom on average in the coupling's effect on the formation energy.", "The hull is built from a list of measured and predicted phases of these elements, in the same method. Most of those were relaxed by a learned potential and then loosely by DFT, which in a few left the potential's cell as it was.", "Without spin–orbit coupling, which lowers free atoms of Tl, Pb, Bi and Po, the cohesive energy is too high.", "The density takes Po's mass number as 209.", "The states at the Fermi level are averaged over about 0.1 eV.", "A real form can lie above another if it is made at high pressure or temperature. DFT can also misrank two forms, as r²SCAN puts rutile above anatase, and hcp Co above bcc.", "Nearly all the compounds of Po from which the hull is built are copies of like elements' compounds, so a missing competing phase is likelier than usual.", "Polonium has no stable isotope, so this crystal is radioactive."], "structure": {"cell": {"a": 6.201}, "sites": [["Hg", "4a", 0, 0, 0], ["Po", "4b", 0.5, 0.5, 0.5]], "relaxed_in": "r²SCAN+rVV10", "before_relaxation": {"source": "a measured one from the Crystallography Open Database", "space_group": "Fm-3m", "cell": {"a": 6.25}, "sites": [["Hg", "4a", 0, 0, 0], ["Po", "4b", 0.5, 0.5, 0.5]]}}, "values": {"formation_energy_eV_per_atom": 0.009, "energy_above_hull_meV_per_atom": 56, "cohesive_energy_eV_per_atom": 1.58, "band_gap_eV": 0.0, "states_at_fermi_level_per_eV_per_atom": 0.6, "unenhanced_sommerfeld_coefficient_mJ_per_K2_per_mol_of_atoms": 1.41, "density_g_per_cm3": 11.41, "volume_Å3_per_atom": 29.81, "magnetic_order": "none", "formation_energy_with_spin_orbit_eV_per_atom": -0.031, "band_gap_with_spin_orbit_eV": 0.0, "states_at_fermi_level_with_spin_orbit_per_eV_per_atom": 0.64, "dimensions_of_bonding": 3, "is_polar": false, "nearest_neighbours_Å": {"Hg–Po": 3.1}, "neighbours": {"Hg": "6 Po at 3.10 Å [octahedron]", "Po": "6 Hg at 3.10 Å [octahedron]"}, "lowest_mixture_of_other_formulas": [{"formula": "Po", "space_group": "P3_221", "share_of_atoms": 0.5, "formation_energy_eV_per_atom": -0.024, "lies_below_the_elements_reference": true, "structure_is_by_analogy": true}, {"formula": "Hg", "share_of_atoms": 0.5}]}, "measured": ["Measured at an unlisted temperature: a = 6.250 Å (Witteman et al., Journal of Physical Chemistry 64, 434, 1960; COD 1523090). The relaxed volume is 2.3% smaller.", "Measured: density 11.1 g/cm³ (halite type).", "Measured: volume 30.52 Å³/atom (diffraction)."], "notes_on_the_results": {"notes": ["The formation energy is relative to solid Hg and simple cubic Po.", "The crystal lies 56 meV per atom above another structure of this formula, one built by analogy with a form of HgTe, in space group P3_121. That structure has a formation energy of −0.047 eV per atom and 33.0 Å³ per atom, and is listed with 6 atoms in its primitive cell. On its own mesh of k-points, that structure's gap is 0.4 eV in r²SCAN+rVV10 (a full calculation, which looks between those k-points, may find it up to 1 eV narrower, or closed).", "The relaxed crystal is itself among the listed phases, and the Materials Project or the COD lists a sample in its space group.", "No lower state came from starting with parallel spins."]}, "run_times": {"relaxation_and_ground_state": ["Our DFT code, r²SCAN+rVV10 single point, 4 runs (2 atoms): from 5 s (5×5×5 k-mesh, spin-polarised) to 10 s (1,024 k-points, spin-polarised, light settings) on 4 vCPUs, summing to 30 s.", "Our DFT code, r²SCAN+rVV10 relaxation, 2 runs (2 atoms): 27 s (15×15×15 k-mesh, 6 steps) and 33 s (12×12×12 k-mesh, 8 steps) on 4 vCPUs (AMD EPYC).", "Our DFT code, r²SCAN+rVV10 single point with band energies (2 atoms, 9×9×9 k-mesh, bands at 132 k-points): 3 s on 4 vCPUs (AMD EPYC 9R45).", "Our DFT code, r²SCAN+rVV10 single point with density of states (2 atoms, 13×13×13 k-mesh): 8 s on 4 vCPUs (Intel Xeon 6975P-C).", "Our DFT code, r²SCAN+rVV10+SOC single point with density of states (2 atoms, 13×13×13 k-mesh): 20 s on 4 vCPUs (Intel Xeon 6975P-C).", "Together these used 8.1 vCPU-minutes."]}}